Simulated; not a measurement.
{"film": "hydrogenated amorphous silicon nitride (SiN:H) with 20% H", "guest": "V", "method": "Plane-wave PAW DFT in our DFT code, at Γ, in fixed periodic cells with one added atom of the guest. Many starts were proposed by a learned potential, and r²SCAN found every structure here, with a cutoff of 330 eV, coarse grids and a held total spin. Energies are single points at those structures, with a free spin and the program's search for lower electronic states, in r²SCAN, r²SCAN+rVV10 and PBEsol at 570 eV, and in HSE06 and DD-PBE0 at 510 eV. (The cutoffs are smooth, and the program's warnings quote their upper ends, 10% higher.) Another method may prefer another site, spin or path than r²SCAN's. DD-PBE0 is PBE0 with 1/ε∞ of exact exchange, here 0.28. A full shell with a wide gap was tested for a magnetic state only in r²SCAN. There is no spin–orbit coupling, and no thermal or zero-point term. A cell's highest filled and lowest empty Kohn–Sham levels are given where they lie at the guest, shifted for its images, which can put them outside the gap.", "cells": "The film is modelled by 5 periodic cells, with no surface, which were chosen from 12 for a low energy and a wide gap. Each was built from chosen groups, with no dangling bond, by Wooten, Winer and Weaire's bond switching on our own rough springs, at a chosen 2.5 g/cm³, so its chemistry is assumed, and a deposited film has more defects. The learned potential PET-MAD-S 1.6 then relaxed each, with or without a brief anneal, and kept whichever of 40 or more local disturbances lowered it, and r²SCAN+rVV10 relaxed it to zero stress. This record uses 4 of them. Once relaxed, the fourth has one twofold N.", "check_against_measurements": "We found no measured energy of solution or charge level to check these against. Ten ions' bonds in silica, two silicate glasses and As₂Se₃ were a mean of 3.7% from those in X-ray absorption, and mostly too long, which missed our mark of 3%. The measured ions have compensating charges nearby, which these lack, and six are in a glass of another composition.", "known_errors": "Cells scatter by a median 0.14 eV, and in 10 trials another seed's first search moved the stablest energy by a mean of 0.15 eV (each about 6% of a typical one), and at worst by 0.65 eV. In cells four times as large, 9 energies at charge +1 moved by a mean of 0.02 eV (about 1%), 16 at +2 by 0.10 eV (2%), and 10 at higher charges by 0.25 eV (5%), and at worst by 0.53 eV. About a tenth of charged sites have a potential that is centred away from the guest, and can be further off. VASP's r²SCAN, at the same structures, differed from 21 energies of solution by a mean of 0.04 eV (1.5%). A search twice as hard found a site over 0.1 eV lower for 16 of 81 charges, and ended that much higher for 3. Real films have rarer and deeper sites, and other defects, than a few small cells do, and their density may differ.", "film_alone": {"atoms_in_a_cell": {"Si": 44, "N": 62, "H": 26}, "density_g_per_cm3": 2.55, "r²SCAN_permittivity_at_Γ_as_a_median_of_three_cells": {"static": 6.71, "optical": 3.53}, "gap_at_Γ_eV": {"r²SCAN": 4.3, "r²SCAN+rVV10": 4.19, "PBEsol": 3.71, "HSE06": 5.17, "DD-PBE0": 6.19}, "flaws_summed_over_these_cells": {"N with 4 bonds": 1, "N with 2 bonds": 1}}, "definitions": "An energy of solution is that of moving one atom from its own crystal (bcc V, relaxed in each semilocal method on a dense mesh), or from the vacuum, to the lowest site found in a cell. Any electrons go to or from the middle of that method's gap. A real contact sets another Fermi level, and each eV higher adds the charge × 1 eV, so a negative energy needn't mean that the metal dissolves. A charge is the whole cell's, and needn't be the guest's oxidation state. Its images are corrected by Kumagai and Oba's scheme. Charges from 0 to +4 were tried. A learned potential relaxed over 100 starts in a cell, in its voids and its bonds, and at each charge r²SCAN relaxed the lowest few and some others. In cell 3 r²SCAN also started from low sites found there for Fe. In cell 2 r²SCAN also started from low sites found there for Cr. The guest replaces no atom, so a slow reaction with the film could end lower. A charge has values only if r²SCAN leaves no loose electron, hole or spin in the film in at least half of the cells, though the film's own bonds may take up or give a pair of electrons. A level under 0 or over the gap lies in a band. Two of the film's atoms count as bonded up to 0.33 Å over their covalent radii's sum, unless both are Si, Ge, B or P and they share two or more N, O or C neighbours. A bond is listed as broken or made only if their distance also changes by over 0.5 Å, and a metal's contacts with metals, Si or Ge aren't listed.", "stablest_charge_at_mid-gap": {"r²SCAN": "0", "r²SCAN+rVV10": "0", "PBEsol": "0", "HSE06": "0", "DD-PBE0": "0"}, "its_mean_energy_of_solution_eV": {"from_its_crystal": {"r²SCAN": -0.3, "r²SCAN+rVV10": -0.38, "PBEsol": 0.71}, "from_the_free_atom": {"r²SCAN": -4.94, "r²SCAN+rVV10": -5.29, "PBEsol": -5.27, "HSE06": -4.52, "DD-PBE0": -4.54}}, "references'_moments_μB": {"the_free_atom": 5.0}, "mean_charge_levels_over_the_valence_edge_eV": {"r²SCAN": {"+4/+3": -0.87, "+3/+2": 0.13, "+2/+1": 0.81, "+1/0": 1.61}, "r²SCAN+rVV10": {"+4/+3": -0.86, "+3/+2": 0.11, "+2/+1": 0.8, "+1/0": 1.61}, "PBEsol": {"+4/+3": -0.7, "+3/+2": 0.28, "+2/+1": 0.45, "+1/0": 1.61}, "HSE06": {"+4/+3": -0.62, "+3/+2": 0.59, "+2/+1": 1.74, "+1/0": 2.08}, "DD-PBE0": {"+4/+3": -0.18, "+3/+2": 1.08, "+2/+1": 2.33, "+1/0": 2.57}}, "methods_agree_on": {"the_stablest_charge": true, "the_sign_from_its_crystal": false, "the_sign_from_the_free_atom": true}, "by_charge": {"0": {"mean_from_its_crystal_eV": {"r²SCAN": -0.3, "r²SCAN+rVV10": -0.38, "PBEsol": 0.71}, "mean_from_the_free_atom_eV": {"r²SCAN": -4.94, "r²SCAN+rVV10": -5.29, "PBEsol": -5.27, "HSE06": -4.52, "DD-PBE0": -4.54}, "r²SCAN_lowest_sites": {"cell 1": {"from_its_crystal_eV": 0.06, "film's_bonds_changed": {"broken": {"Si–N": 1, "N–H": 2}, "made": {"Si–H": 1, "N–H": 1}}, "neighbours_Å": "N 2.04, N 2.15, N 2.21, N 2.25, N 2.76", "guest's_Bader_charge_e": 1.41, "cell's_moment_μB": 3.0, "guest's_Hirshfeld_moment_μB": 2.59, "highest_filled_level": {"over_the_film's_valence_edge_eV": 1.94, "share_on_the_guest": 0.75}, "lowest_empty_level": {"over_the_film's_valence_edge_eV": 3.74, "share_on_the_guest": 0.67}, "atoms_within_3.6_Å_of_the_guest_xyz": "N -1.59 0.84 -0.96; N 0.47 1.89 0.92; N 0.27 -2.17 0.33; N -0.99 -0.45 1.96; Si 0.42 -1.60 1.99; N 1.73 -0.50 2.09; N 2.38 -1.26 -1.20; Si 1.49 1.22 2.25; Si 1.25 2.65 -0.50; Si -1.36 2.43 -1.41; N 0.31 2.41 -1.96; Si 1.42 -2.63 -0.91; Si -2.58 -1.22 1.50; H 2.26 -0.97 -2.16; N 2.66 1.73 -0.85; Si -3.25 0.54 -0.85; Si -0.93 2.97 1.42; Si -1.07 -3.30 0.31; Si -1.15 0.81 3.20; N -3.36 -1.05 -0.08; H 0.59 -2.83 -2.12; H -1.71 -3.01 -0.98"}, "cell 2": {"from_its_crystal_eV": 0.57, "film's_bonds_changed": {"broken": {"N–H": 1}}, "neighbours_Å": "H 1.77, N 2.04, N 2.28, N 2.34, N 2.43, N 2.52", "guest's_Bader_charge_e": 1.35, "cell's_moment_μB": 3.0, "guest's_Hirshfeld_moment_μB": 2.6, "highest_filled_level": {"over_the_film's_valence_edge_eV": 2.12, "share_on_the_guest": 0.79}, "atoms_within_3.6_Å_of_the_guest_xyz": "H -1.04 -0.33 -1.39; N -0.98 1.49 0.99; N 1.09 -1.87 -0.72; N 0.84 0.06 2.18; N 1.28 1.97 -0.63; N -0.93 -1.98 1.26; H 0.83 -1.91 -1.71; Si 0.07 1.68 2.29; H -2.54 -1.23 -0.53; H -2.14 0.44 1.93; Si -0.06 -2.93 0.06; Si 0.14 -1.51 2.60; H -1.55 0.68 -2.51; Si 2.80 -1.47 -0.63; Si 2.99 1.48 -0.22; Si 2.59 -0.11 2.17; H 1.02 0.99 -3.10; N 3.22 0.09 -1.17; Si -1.81 2.88 0.57; Si 1.18 2.25 -2.35; N 3.11 -1.29 1.04; Si 0.87 3.42 0.30"}, "cell 3": {"from_its_crystal_eV": -0.93, "film's_bonds_changed": {"broken": {"Si–N": 2, "N–H": 2}, "made": {"Si–N": 2, "Si–H": 1, "N–H": 1}}, "neighbours_Å": "H 1.96, N 2.01, N 2.15, N 2.26, H 2.28, N 2.60", "guest's_Bader_charge_e": 1.37, "cell's_moment_μB": 3.0, "guest's_Hirshfeld_moment_μB": 2.62, "highest_filled_level": {"over_the_film's_valence_edge_eV": 1.53, "share_on_the_guest": 0.68}, "lowest_empty_level": {"over_the_film's_valence_edge_eV": 3.91, "share_on_the_guest": 0.56}, "atoms_within_3.6_Å_of_the_guest_xyz": "H 1.34 0.64 -1.27; N -1.02 1.73 -0.06; N -1.38 -0.28 -1.62; N -1.98 -0.31 1.04; H 0.52 -2.20 -0.28; H -1.61 0.71 -1.70; N 0.16 0.17 2.59; Si -2.43 -1.04 -0.45; Si -2.27 1.35 1.03; Si -1.23 -0.85 2.48; Si 1.70 -0.23 -2.49; H 2.82 1.00 0.81; H 1.66 -1.63 -2.15; N -1.90 -2.59 -0.27; N -0.85 -2.43 2.14; Si -0.89 -0.95 -3.12; Si -0.30 -3.25 -1.07; Si -1.40 3.22 -0.69"}, "cell 4": {"from_its_crystal_eV": -0.88, "film's_bonds_changed": {"broken": {"Si–N": 3, "Si–H": 1}, "made": {"Si–N": 2, "Si–H": 1}}, "neighbours_Å": "N 2.06, N 2.21, N 2.25, N 2.32, H 2.43, Si 2.54", "guest's_Bader_charge_e": 1.26, "cell's_moment_μB": 3.0, "guest's_Hirshfeld_moment_μB": 2.54, "highest_filled_level": {"over_the_film's_valence_edge_eV": 2.12, "share_on_the_guest": 0.67}, "lowest_empty_level": {"over_the_film's_valence_edge_eV": 3.96, "share_on_the_guest": 0.61}, "atoms_within_3.6_Å_of_the_guest_xyz": "N 1.20 1.67 0.08; N 0.51 -1.91 0.99; N 0.26 0.59 2.16; N -1.85 -1.16 0.78; H -0.77 0.98 -2.09; Si 1.59 -0.73 -1.83; Si 0.58 -1.06 2.49; H 1.41 -2.28 0.72; Si 1.69 1.52 1.67; H -2.60 -1.08 0.09; Si -1.00 -2.65 0.56; N 3.11 0.07 -1.42; Si 1.22 3.19 -0.47; N -1.19 -3.05 -1.14; Si -1.01 1.31 3.14; N 1.89 -2.58 -1.64"}}}, "+1": {"mean_from_its_crystal_eV": {"r²SCAN": 0.24, "r²SCAN+rVV10": 0.1, "PBEsol": 0.95}, "mean_from_the_free_atom_eV": {"r²SCAN": -4.41, "r²SCAN+rVV10": -4.81, "PBEsol": -5.02, "HSE06": -4.01, "DD-PBE0": -4.01}, "r²SCAN_lowest_sites": {"cell 1": {"from_its_crystal_eV": 0.71, "charge_correction_in_that_eV": 0.3, "film's_bonds_changed": {"broken": {"Si–N": 1, "N–H": 2}, "made": {"Si–H": 1, "N–H": 1}}, "neighbours_Å": "N 1.87, N 2.06, N 2.15, N 2.20", "guest's_Bader_charge_e": 1.69, "cell's_moment_μB": 2.0, "guest's_Hirshfeld_moment_μB": 1.88, "highest_filled_level": {"over_the_film's_valence_edge_eV": -0.18, "share_on_the_guest": 0.58}, "lowest_empty_level": {"over_the_film's_valence_edge_eV": 1.25, "share_on_the_guest": 0.7}, "atoms_within_3.6_Å_of_the_guest_xyz": "N -1.45 0.76 -0.91; N 0.61 1.76 0.88; N -0.84 -0.51 1.91; N 0.40 -2.15 0.26; Si 0.58 -1.67 1.96; N 1.88 -0.57 2.09; Si 1.42 2.57 -0.53; Si 1.65 1.13 2.25; Si -1.20 2.38 -1.43; N 0.46 2.28 -1.97; N 2.56 -1.34 -1.24; Si -2.46 -1.31 1.49; Si 1.58 -2.69 -0.95; Si -3.15 0.46 -0.84; Si -0.80 2.90 1.41; N 2.82 1.64 -0.87; N -3.21 -1.13 -0.09; Si -1.01 0.75 3.19; H 2.44 -1.04 -2.20; Si -0.93 -3.36 0.28; H -3.05 1.47 1.02"}, "cell 2": {"from_its_crystal_eV": 1.11, "charge_correction_in_that_eV": 0.26, "film's_bonds_changed": {"broken": {"N–H": 1}}, "neighbours_Å": "H 1.70, N 1.88, N 2.27, N 2.28, N 2.33, N 2.58", "guest's_Bader_charge_e": 1.65, "cell's_moment_μB": 2.0, "guest's_Hirshfeld_moment_μB": 1.89, "highest_filled_level": {"over_the_film's_valence_edge_eV": 0.27, "share_on_the_guest": 0.78}, "lowest_empty_level": {"over_the_film's_valence_edge_eV": 1.95, "share_on_the_guest": 0.69}, "atoms_within_3.6_Å_of_the_guest_xyz": "H 1.05 -0.02 -1.34; N -1.05 -1.54 -0.27; N 1.22 -1.63 1.03; N 1.29 1.78 0.59; N -0.64 0.60 2.16; H 1.93 1.56 -0.18; N -1.78 0.75 -1.71; Si -0.40 -2.43 1.06; H -2.46 0.40 -1.04; H 0.18 1.13 2.47; H 0.66 1.02 -2.81; H 2.74 -0.77 -1.34; Si -1.64 2.08 1.81; Si 0.44 3.26 0.24; Si -1.74 2.45 -1.38; Si 2.14 -2.54 -0.21; N -2.44 2.26 0.30; N -0.15 3.10 -1.32; Si -1.90 -2.36 -1.54; H 1.19 -2.98 -1.25; Si -0.45 -0.79 3.33; Si 2.40 -1.15 2.32; N -1.20 -2.17 2.58"}, "cell 3": {"from_its_crystal_eV": -0.13, "charge_correction_in_that_eV": 0.3, "film's_bonds_changed": {"broken": {"Si–N": 2, "N–H": 2}, "made": {"Si–N": 2, "Si–H": 1, "N–H": 1}}, "neighbours_Å": "N 1.83, H 1.98, N 2.14, N 2.16, H 2.40, N 2.48", "guest's_Bader_charge_e": 1.62, "cell's_moment_μB": 2.0, "guest's_Hirshfeld_moment_μB": 1.98, "lowest_empty_level": {"over_the_film's_valence_edge_eV": 1.04, "share_on_the_guest": 0.62}, "atoms_within_3.6_Å_of_the_guest_xyz": "N -0.91 1.59 -0.06; H 1.40 0.46 -1.33; N -1.28 -0.41 -1.67; N -1.88 -0.46 0.97; H 0.60 -2.29 -0.38; N 0.26 0.01 2.47; H -1.65 0.52 -1.89; Si -2.36 -1.21 -0.52; Si -2.25 1.19 1.04; Si -1.13 -1.03 2.42; H 2.90 0.84 0.72; Si 1.81 -0.38 -2.56; N -1.80 -2.74 -0.33; H 1.74 -1.78 -2.21; N -0.75 -2.60 2.06; Si -1.31 3.09 -0.77; Si -0.79 -1.10 -3.19; Si -0.19 -3.40 -1.14; Si -0.34 1.53 3.23"}, "cell 4": {"from_its_crystal_eV": -0.73, "charge_correction_in_that_eV": 0.27, "film's_bonds_changed": {"broken": {"Si–N": 3, "Si–H": 1}, "made": {"Si–N": 2, "Si–H": 1}}, "neighbours_Å": "N 2.01, N 2.15, N 2.22, H 2.24, N 2.27, Si 2.64", "guest's_Bader_charge_e": 1.45, "cell's_moment_μB": 2.0, "guest's_Hirshfeld_moment_μB": 2.03, "highest_filled_level": {"over_the_film's_valence_edge_eV": 0.38, "share_on_the_guest": 0.72}, "lowest_empty_level": {"over_the_film's_valence_edge_eV": 1.85, "share_on_the_guest": 0.59}, "atoms_within_3.6_Å_of_the_guest_xyz": "N 1.24 1.57 0.06; N 0.35 0.47 2.07; N 0.56 -1.95 0.91; H -0.61 0.84 -1.99; N -1.78 -1.20 0.73; Si 1.72 -0.83 -1.82; H -2.55 -1.14 0.06; Si 0.67 -1.17 2.46; Si 1.78 1.44 1.65; H 1.45 -2.33 0.63; Si -0.95 -2.72 0.53; Si 1.28 3.11 -0.49; Si -0.93 1.22 3.08; N 3.19 0.00 -1.41; Si -0.50 2.21 -2.66; N -1.12 -3.10 -1.18"}}}, "+2": {"mean_from_its_crystal_eV": {"r²SCAN": 1.58, "r²SCAN+rVV10": 1.4, "PBEsol": 2.36}, "mean_from_the_free_atom_eV": {"r²SCAN": -3.07, "r²SCAN+rVV10": -3.51, "PBEsol": -3.61, "HSE06": -3.17, "DD-PBE0": -3.24}, "r²SCAN_lowest_sites": {"cell 1": {"from_its_crystal_eV": 2.1, "charge_correction_in_that_eV": 1.01, "film's_bonds_changed": "none", "neighbours_Å": "N 2.15, N 2.23, N 2.24, N 2.26, N 2.37", "guest's_Bader_charge_e": 1.42, "cell's_moment_μB": 3.0, "guest's_Hirshfeld_moment_μB": 2.65, "highest_filled_level": {"over_the_film's_valence_edge_eV": -0.18, "share_on_the_guest": 0.81}, "lowest_empty_level": {"over_the_film's_valence_edge_eV": 1.98, "share_on_the_guest": 0.71}, "atoms_within_3.6_Å_of_the_guest_xyz": "N 1.21 -1.07 -1.42; N -1.68 0.13 -1.45; N -0.35 -2.15 0.54; N 1.28 1.82 -0.40; N -1.36 1.83 0.67; H 1.70 1.87 0.54; Si 0.28 -2.53 -1.09; Si -0.22 2.75 -0.33; Si -2.66 1.08 -0.27; Si 2.85 -1.24 -0.80; N 2.47 -1.97 0.72; Si 1.09 -2.67 1.57; Si 1.25 -0.30 -3.03; Si -1.36 1.39 -2.66; Si -2.17 -1.53 -2.10; Si 2.82 1.50 -1.36; N 0.13 0.96 -3.34; N -1.07 2.83 -1.81; Si -1.99 -2.85 0.62; N -0.73 -2.41 -2.48"}, "cell 2": {"from_its_crystal_eV": 1.99, "charge_correction_in_that_eV": 1.0, "film's_bonds_changed": "none", "neighbours_Å": "N 2.18, N 2.23, N 2.28, N 2.28, N 2.50", "guest's_Bader_charge_e": 1.42, "cell's_moment_μB": 3.0, "guest's_Hirshfeld_moment_μB": 2.7, "highest_filled_level": {"over_the_film's_valence_edge_eV": 0.15, "share_on_the_guest": 0.81}, "lowest_empty_level": {"over_the_film's_valence_edge_eV": 2.17, "share_on_the_guest": 0.75}, "atoms_within_3.6_Å_of_the_guest_xyz": "N 1.24 1.77 0.29; N -1.64 0.00 -1.52; N -1.72 -1.38 0.56; N -1.71 1.12 1.02; N 1.71 0.31 -1.80; H 2.25 -0.27 -1.15; Si -2.11 1.45 -0.69; H -1.39 0.19 -2.49; Si -2.21 -1.62 -1.10; Si -2.43 -0.28 1.76; N -0.99 2.71 -0.94; Si 1.96 1.98 -1.45; Si 0.10 3.13 0.31; Si 2.13 1.65 1.87; N 2.72 -2.00 -0.49; N -0.36 -2.46 2.57"}, "cell 3": {"from_its_crystal_eV": 1.5, "charge_correction_in_that_eV": 0.88, "film's_bonds_changed": {"broken": {"Si–N": 1}, "made": {"Si–N": 2}}, "neighbours_Å": "N 2.10, N 2.26, N 2.37, N 2.39, N 2.71", "guest's_Bader_charge_e": 1.41, "cell's_moment_μB": 3.0, "guest's_Hirshfeld_moment_μB": 2.69, "highest_filled_level": {"over_the_film's_valence_edge_eV": 0.3, "share_on_the_guest": 0.76}, "lowest_empty_level": {"over_the_film's_valence_edge_eV": 2.17, "share_on_the_guest": 0.76}, "atoms_within_3.6_Å_of_the_guest_xyz": "N 1.69 -0.94 0.82; N 0.03 2.04 0.98; N 0.88 -1.47 -1.63; N -0.79 -1.56 1.64; N -1.86 1.80 -0.79; H 0.23 -2.25 -1.67; Si 2.24 -1.71 -0.54; Si 0.95 -1.80 2.05; Si -0.54 2.82 -0.43; H -0.21 0.27 -2.99; N -2.85 0.17 1.21; Si -1.80 -0.35 2.53; Si 1.63 2.25 1.56; H -2.15 -0.24 -2.36; N 0.64 2.70 -1.68; N -0.68 0.83 3.12; Si 0.93 -0.59 -3.13; H 2.71 0.29 2.06; Si -1.66 -2.90 0.93; Si -2.94 1.77 0.64; Si -2.35 1.23 -2.37; N 2.27 1.06 2.55"}, "cell 4": {"from_its_crystal_eV": 0.73, "charge_correction_in_that_eV": 0.95, "film's_bonds_changed": {"broken": {"Si–N": 3, "Si–H": 1}, "made": {"Si–N": 2, "Si–H": 1}}, "neighbours_Å": "N 2.03, N 2.11, H 2.16, N 2.21, N 2.24", "guest's_Bader_charge_e": 1.42, "cell's_moment_μB": 3.0, "guest's_Hirshfeld_moment_μB": 2.53, "highest_filled_level": {"over_the_film's_valence_edge_eV": -0.02, "share_on_the_guest": 0.71}, "lowest_empty_level": {"over_the_film's_valence_edge_eV": 1.46, "share_on_the_guest": 0.41}, "atoms_within_3.6_Å_of_the_guest_xyz": "N 1.40 1.47 -0.03; N 0.44 0.42 2.02; H -0.44 0.70 -2.00; N 0.67 -1.95 0.79; N -1.70 -1.29 0.67; H -2.48 -1.25 0.00; Si 0.77 -1.22 2.38; Si 1.89 1.35 1.57; H 1.59 -2.30 0.53; Si -0.82 -2.78 0.45; Si 2.19 -1.06 -2.21; Si -0.83 1.15 3.05; Si 1.41 3.01 -0.56; Si -0.39 2.09 -2.67; N -0.99 -3.17 -1.26; N -0.05 3.24 -1.45"}}}, "+3": {"mean_from_its_crystal_eV": {"r²SCAN": 3.6, "r²SCAN+rVV10": 3.39, "PBEsol": 3.94}, "mean_from_the_free_atom_eV": {"r²SCAN": -1.05, "r²SCAN+rVV10": -1.53, "PBEsol": -2.04, "HSE06": -1.17, "DD-PBE0": -1.22}, "r²SCAN_lowest_sites": {"cell 1": {"from_its_crystal_eV": 3.76, "charge_correction_in_that_eV": 2.15, "film's_bonds_changed": {"broken": {"N–H": 1}, "made": {"N–H": 1}}, "neighbours_Å": "N 1.88, N 2.04, N 2.08, N 2.12, N 2.38", "guest's_Bader_charge_e": 1.67, "cell's_moment_μB": 2.0, "guest's_Hirshfeld_moment_μB": 1.81, "highest_filled_level": {"over_the_film's_valence_edge_eV": -1.03, "share_on_the_guest": 0.73}, "lowest_empty_level": {"over_the_film's_valence_edge_eV": 0.84, "share_on_the_guest": 0.64}, "atoms_within_3.6_Å_of_the_guest_xyz": "N 0.79 1.31 -1.10; N -1.99 -0.18 -0.41; N 1.20 -1.02 1.36; N -0.31 1.77 1.12; H 0.51 -1.77 1.48; N 1.45 -1.29 -1.38; H 2.20 1.31 0.29; Si 0.04 2.73 -0.39; Si 1.58 0.27 -2.25; Si 2.37 -1.57 0.15; Si -1.81 1.25 2.06; Si -2.56 1.52 -0.59; Si -2.10 -1.15 -1.93; N -1.88 -0.57 2.37; N -1.07 -2.44 -1.55; H -1.19 -2.79 -0.62; Si -2.86 -1.18 0.96; Si 1.03 2.15 2.21; N -1.55 2.82 -1.00; N 2.67 1.77 1.09; Si 0.48 -2.58 -2.18; Si 1.41 -0.55 3.13; N 0.65 0.95 3.37; N -1.56 -0.22 -3.23"}, "cell 2": {"from_its_crystal_eV": 4.57, "charge_correction_in_that_eV": 2.25, "film's_bonds_changed": "none", "neighbours_Å": "H 1.67, N 2.04, N 2.11, N 2.17, N 2.30, N 2.49", "guest's_Bader_charge_e": 1.69, "cell's_moment_μB": 2.0, "guest's_Hirshfeld_moment_μB": 1.85, "lowest_empty_level": {"over_the_film's_valence_edge_eV": -0.17, "share_on_the_guest": 0.66}, "atoms_within_3.6_Å_of_the_guest_xyz": "H 0.71 0.03 1.51; N -1.92 0.55 -0.42; N 0.63 -1.56 -1.27; N 1.75 1.13 -0.61; N -0.21 1.98 1.14; N -1.27 -2.10 0.40; H -2.33 1.28 0.16; H -0.89 2.49 0.56; Si 2.06 -0.60 1.84; Si -2.65 -1.00 0.14; Si 1.29 2.57 0.48; Si -1.82 1.04 -2.18; Si 1.28 1.37 -2.41; N 2.10 -2.08 0.94; Si 2.29 -1.94 -0.78; N -1.35 -0.49 -2.77; Si -0.52 -2.97 -0.96; Si 0.25 -1.12 -2.96; N -0.36 1.95 -2.54; N -1.28 -1.48 2.96"}, "cell 3": {"from_its_crystal_eV": 3.11, "charge_correction_in_that_eV": 2.08, "film's_bonds_changed": {"broken": {"Si–N": 2}, "made": {"Si–N": 2}}, "neighbours_Å": "H 1.84, N 1.90, N 2.11, N 2.20, N 2.28, N 2.81", "guest's_Bader_charge_e": 1.68, "cell's_moment_μB": 2.0, "guest's_Hirshfeld_moment_μB": 1.86, "highest_filled_level": {"over_the_film's_valence_edge_eV": -1.09, "share_on_the_guest": 0.57}, "lowest_empty_level": {"over_the_film's_valence_edge_eV": 0.24, "share_on_the_guest": 0.69}, "atoms_within_3.6_Å_of_the_guest_xyz": "H 1.55 -0.64 0.76; N -1.09 -1.52 0.32; N -0.72 0.48 1.92; N 0.74 -1.39 -1.54; N -0.27 2.26 -0.05; H 0.11 0.54 2.51; Si 2.02 -1.67 -0.35; Si -0.67 -2.39 -1.07; H 0.67 2.62 0.15; Si -1.24 2.05 1.41; N 1.84 0.99 -1.89; Si 1.01 -0.23 -2.88; Si -1.93 -2.34 1.56; H 1.76 -3.01 0.11; Si -0.89 3.08 -1.57; N -2.85 1.99 0.93"}, "cell 4": {"from_its_crystal_eV": 2.95, "charge_correction_in_that_eV": 2.14, "film's_bonds_changed": {"broken": {"Si–N": 3, "Si–H": 1}, "made": {"Si–N": 2, "Si–H": 1}}, "neighbours_Å": "N 1.93, N 2.08, H 2.12, N 2.13, N 2.17", "guest's_Bader_charge_e": 1.7, "cell's_moment_μB": 2.0, "guest's_Hirshfeld_moment_μB": 1.95, "lowest_empty_level": {"over_the_film's_valence_edge_eV": -0.48, "share_on_the_guest": 0.71}, "atoms_within_3.6_Å_of_the_guest_xyz": "N 1.37 1.35 -0.05; N 0.45 0.40 1.99; H -0.37 0.60 -2.00; N 0.71 -1.88 0.70; N -1.65 -1.28 0.60; H -2.44 -1.24 -0.06; Si 0.80 -1.25 2.34; H 1.66 -2.19 0.44; Si 1.94 1.28 1.56; Si -0.77 -2.79 0.38; Si 1.44 2.93 -0.62; Si -0.82 1.13 3.04; Si -0.35 1.98 -2.72; N -0.03 3.13 -1.48; Si -2.59 -1.14 2.16; N -2.40 0.53 2.58; N -0.93 -3.20 -1.32; Si 2.39 -1.21 -2.40"}}}, "+4": {"mean_from_its_crystal_eV": {"r²SCAN": 6.62, "r²SCAN+rVV10": 6.34, "PBEsol": 6.49}, "mean_from_the_free_atom_eV": {"r²SCAN": 1.97, "r²SCAN+rVV10": 1.43, "PBEsol": 0.52, "HSE06": 2.03, "DD-PBE0": 2.06}, "r²SCAN_lowest_sites": {"cell 1": {"from_its_crystal_eV": 5.97, "charge_correction_in_that_eV": 3.47, "film's_bonds_changed": {"broken": {"Si–N": 1, "N–H": 1}, "made": {"Si–N": 1, "N–H": 1}}, "neighbours_Å": "N 1.81, N 1.88, N 2.16, N 2.16, N 2.27, N 2.33", "guest's_Bader_charge_e": 1.86, "cell's_moment_μB": 1.0, "guest's_Hirshfeld_moment_μB": 1.0, "lowest_empty_level": {"over_the_film's_valence_edge_eV": -0.32, "share_on_the_guest": 0.67}, "atoms_within_3.6_Å_of_the_guest_xyz": "N -1.76 0.23 -0.36; N 0.84 1.39 -0.95; N 1.17 -0.97 1.54; N -0.26 1.73 1.27; N 1.57 -1.13 -1.19; N -0.82 -1.94 -0.99; H 0.50 -1.74 1.66; H 2.24 1.38 0.48; Si 1.68 0.40 -2.10; Si -2.03 -0.88 -1.65; H -1.19 -2.49 -0.23; Si 0.07 2.79 -0.18; Si 2.38 -1.47 0.36; Si -1.81 1.17 2.22; Si -2.52 1.77 -0.39; Si 0.54 -2.43 -1.89; Si 1.04 2.18 2.39; N -1.97 -0.62 2.72; N -1.58 -0.13 -3.09; N -1.50 3.06 -0.77; N 2.70 1.86 1.28"}, "cell 2": {"from_its_crystal_eV": 7.85, "charge_correction_in_that_eV": 3.78, "film's_bonds_changed": {"broken": {"Si–N": 1}, "made": {"Si–N": 1}}, "neighbours_Å": "H 1.66, N 1.78, N 2.09, N 2.31, N 2.55, N 2.58", "guest's_Bader_charge_e": 1.82, "cell's_moment_μB": 1.0, "guest's_Hirshfeld_moment_μB": 1.12, "lowest_empty_level": {"over_the_film's_valence_edge_eV": -0.87, "share_on_the_guest": 0.58}, "atoms_within_3.6_Å_of_the_guest_xyz": "H 0.76 0.51 1.39; N 0.56 -0.88 -1.45; N -1.87 0.70 -0.61; N 1.68 1.41 -0.72; N -0.30 2.18 1.08; N -1.53 -2.03 0.16; N 1.77 -1.70 0.78; H -2.23 1.42 0.02; Si 2.01 -0.28 1.76; Si 2.09 -1.60 -0.93; H -0.98 2.60 0.45; Si -2.76 -0.76 -0.07; Si 1.19 2.78 0.38; Si 1.17 1.63 -2.51; Si 0.09 -0.76 -3.14; N -1.42 -1.17 2.67; Si -1.91 1.28 -2.34; Si -1.25 -2.63 1.80; N -1.51 -0.17 -3.10; N -0.46 2.20 -2.66; N 1.32 -0.59 3.28"}, "cell 3": {"from_its_crystal_eV": 6.35, "charge_correction_in_that_eV": 3.67, "film's_bonds_changed": {"broken": {"Si–N": 2}, "made": {"Si–N": 2}}, "neighbours_Å": "H 1.79, N 1.82, N 2.03, N 2.20, N 2.26", "guest's_Bader_charge_e": 1.83, "cell's_moment_μB": 1.0, "guest's_Hirshfeld_moment_μB": 1.26, "lowest_empty_level": {"over_the_film's_valence_edge_eV": -1.57, "share_on_the_guest": 0.59}, "atoms_within_3.6_Å_of_the_guest_xyz": "H 1.49 -0.67 0.73; N -1.01 -1.49 0.29; N -0.70 0.49 1.85; N 0.74 -1.34 -1.58; N -0.26 2.24 -0.14; H 0.13 0.52 2.45; H 0.69 2.59 0.05; Si 2.06 -1.68 -0.40; Si -0.63 -2.38 -1.15; Si -1.24 2.08 1.33; N 1.83 1.03 -1.95; Si 1.03 -0.20 -2.95; Si -1.95 -2.33 1.52; H 1.75 -3.03 0.00; N -2.84 2.00 0.85"}, "cell 4": {"from_its_crystal_eV": 6.3, "charge_correction_in_that_eV": 3.5, "film's_bonds_changed": {"broken": {"Si–N": 3, "Si–H": 1}, "made": {"Si–N": 2, "Si–H": 1}}, "neighbours_Å": "N 1.94, N 2.07, N 2.12, H 2.14, N 2.15", "guest's_Bader_charge_e": 1.71, "cell's_moment_μB": 3.0, "guest's_Hirshfeld_moment_μB": 1.94, "atoms_within_3.6_Å_of_the_guest_xyz": "N 1.38 1.36 -0.07; N 0.46 0.42 1.97; N 0.72 -1.87 0.70; H -0.40 0.63 -2.01; N -1.64 -1.26 0.59; H -2.43 -1.22 -0.06; Si 0.81 -1.23 2.34; H 1.67 -2.17 0.43; Si 1.95 1.30 1.55; Si -0.76 -2.77 0.38; Si 1.42 2.92 -0.66; Si -0.81 1.15 3.04; Si -0.37 2.00 -2.74; N -0.03 3.17 -1.50; Si -2.58 -1.12 2.16; N -2.39 0.55 2.58; N -0.91 -3.18 -1.32; Si 2.39 -1.20 -2.39"}}}}, "doubts": ["Some of these results are doubtful; see the notes after them."], "notes_on_the_results": {"doubts": ["No lower charge than the stablest was tried.", "At charge +2 in cell 4, the guest binds to or undoes a flaw of the cell's own (N with 2 bonds), which may hold some of the charge, and may be rarer in a real film.", "At charge +3 in cell 2, the film ends 0.31 eV lower in r²SCAN once the guest is taken out again, and that gain isn't counted.", "At charge +3 in cell 4, the guest binds to or undoes a flaw of the cell's own (N with 2 bonds), which may hold some of the charge, and may be rarer in a real film.", "At charge +4 in cell 4, in r²SCAN, r²SCAN+rVV10, PBEsol, HSE06 and DD-PBE0, a hole lies in the film, or in a new bond between its anions.", "At charge +4 in cell 4, the state in r²SCAN, r²SCAN+rVV10, PBEsol, HSE06 and DD-PBE0 has a moment of about 3 μB, but the structure was found with 1.", "At charge +4 in cell 4, the guest binds to or undoes a flaw of the cell's own (N with 2 bonds), which may hold some of the charge, and may be rarer in a real film.", "At charge +4, the cells' sites rank quite differently in PBEsol than in r²SCAN, so the mean there is probably too high, and its levels unsure."]}, "run_times": ["the guest's starting places, by geometry alone, 4 runs: 12 s each on 4 vCPUs (AMD EPYC).", "relaxations with a learned potential, and not DFT, 40 runs (133 atoms): 6 to 41 s each on one shared H100.", "relaxations at each charge, in r²SCAN at the searches' cutoff, in our DFT code, 4 runs (133 atoms): 209 to 291 s each on one H100.", "relaxations at each charge, in r²SCAN at the searches' cutoff, in our DFT code, 14 runs (133 atoms): 120 to 2,190 s each on 4 vCPUs (AMD EPYC 9755).", "single points in r²SCAN, then r²SCAN+rVV10, then PBEsol, with the search for lower states, in our DFT code, 24 runs (132 to 133 atoms): 40 to 358 s each on 8 vCPUs (AMD EPYC, AMD EPYC 9755).", "single points in HSE06, then DD-PBE0, with the search for lower states, in our DFT code, 4 runs (132 atoms): 13 to 18 s each on one H200.", "relaxations of the film with the guest taken out, in r²SCAN at the searches' cutoff, in our DFT code, 6 runs (132 atoms): 230 to 647 s each on 4 vCPUs (AMD EPYC 9755).", "single points in r²SCAN, with the search for lower states, in our DFT code, 6 runs (132 atoms): 84 to 261 s each on 8 vCPUs (AMD EPYC 9755).", "single points in HSE06, then DD-PBE0, with the search for lower states, in our DFT code, 20 runs (133 atoms): 26 to 57 s each on one H100.", "the free atom in r²SCAN, in our DFT code (1 atoms): 92 s on 8 vCPUs (AMD EPYC).", "the free atom in r²SCAN+rVV10, in our DFT code (1 atoms): 97 s on 8 vCPUs (AMD EPYC).", "the free atom in PBEsol, in our DFT code (1 atoms): 85 s on 8 vCPUs (AMD EPYC).", "the free atom in HSE06, in our DFT code (1 atoms): 114 s on 8 vCPUs (AMD EPYC).", "the free atom in DD-PBE0, in our DFT code (1 atoms): 258 s on 8 vCPUs (AMD EPYC 9755).", "the guest's own crystal, relaxed in r²SCAN, in our DFT code (1 atoms): 15 s on 8 vCPUs (AMD EPYC).", "the guest's own crystal, relaxed in r²SCAN+rVV10, in our DFT code (1 atoms): 14 s on 8 vCPUs (AMD EPYC).", "the guest's own crystal, relaxed in PBEsol, in our DFT code (1 atoms): 9 s on 8 vCPUs (AMD EPYC)."]}